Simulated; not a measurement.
{"material": "amorphous Hf₅₉Zr₂₄Al₁₇ oxide", "family": "amorphous high-κ oxides", "design": {"base": "Hf", "second": "Al", "second_percent": 17, "third": "Zr", "third_percent": 24, "fourth": null, "fourth_percent": 0, "nitrogen": 0}, "nominal_atomic_percent": {"Al": 5.83, "Hf": 20.24, "O": 65.69, "Zr": 8.23}, "method": "One cell of this glass, which learned potentials quenched from the melt and DFT then relaxed. One cell's values scatter about the glass's. Springs kept the hot anions from pairing. So fast a quench leaves more disorder than a real glass has, and the composition may really crystallise or unmix. VASP then calculated the cells in r²SCAN+rVV10 at one k-point, without spin. A cell counts as relaxed if no force is over 0.15 eV/Å. A learned potential proposes how the ions follow a strain or a field, and directions in which it slides are pinned. That can leave one cell's modulus a fifth too high. The moduli are Voigt's averages, an upper bound. Neighbours are counted within 1.32 times the cation's usual distance to its three nearest anions, and their means are over the cations. The mean bond length averages each kind of bond's median. The formation energy is from the elements' crystals and molecules, whose runs had their own cutoff and k-meshes, with no correction. The electrons' responses are plain r²SCAN's. The spectrum is of independent electrons on a finer mesh, with the empty bands raised by HSE06's shift. Tauc's line is fitted where α is 30,000 to 200,000 per cm, and no gap is given where it ends well below the cells' lowest transitions. The index is at 633 nm, from ε∞ in a finite field, with that spectrum's dispersion.", "check_against_measurements": {"summary": "Against measurements on dense films and bulk glasses of oxides and oxynitrides, this method's mean error, and its root-mean-square error in a change, were: density 1% low and 5% (45 cases); Young's modulus 18% low and 21% (29 cases); index 1% high and 3% (34 cases); dielectric constant κ 3% low and 37% (76 cases); Tauc gap 13% low and 23% (31 cases, and 1 with no value). Over amorphous materials of all sorts, they were 1% high and 2% for 50 bond lengths, and 1% high and 13% for 53 coordination numbers. No formation energy or thermal conductivity was compared.", "properties": {"density": {"bar": "met", "least_change_taken_as_resolved": "12%"}, "Young's modulus": {"bar": "missed, with an error in a change of 21% (23% among films), against a bar of 11% and 64% for predicting no change", "least_change_taken_as_resolved": "26%"}, "refractive index": {"bar": "missed, with an error in a change of 4.1% among films, against a bar of 3.5% and 19% for predicting no change", "least_change_taken_as_resolved": "7%"}, "dielectric constant κ": {"bar": "missed, with an error in a change of 37% (45% among films), against a bar of 15% and 90% for predicting no change", "least_change_taken_as_resolved": "57%"}, "Tauc gap": {"bar": "missed, with an error in a change of 23%, against a bar of 9% and 39% for predicting no change", "least_change_taken_as_resolved": "26%"}, "mean bond length": {"bar": "missed, with an error in a change of 2.7% among films, against a bar of 2% and 22% for predicting no change", "least_change_taken_as_resolved": "4%"}, "mean coordination number": {"bar": "missed, with an error in a change of 13% (15% among films), against a bar of 10% and 69% for predicting no change", "least_change_taken_as_resolved": "17%"}}}, "atoms_in_the_cell": {"Al": 4, "Hf": 20, "O": 64, "Zr": 9}, "density_g_per_cm3": 7.817, "youngs_modulus_gpa": 177.362, "mean_coordination": 6.424, "mean_bond_length_angstrom": 2.103, "formation_energy_ev_per_atom": -3.657, "bulk_modulus_gpa": 146.899, "shear_modulus_gpa": 68.281, "failures": [], "structure_from_the_learned_potential": {"cubic_cell_side_angstrom": 10.565, "positions_angstrom": {"Al": [[8.879, 3.62, 9.577], [4.09, 10.171, 8.356], [9.538, 8.117, 6.184], [7.854, 7.419, 4.207]], "Hf": [[9.967, 9.202, 8.924], [6.998, 10.232, 6.359], [7.765, 6.616, 9.142], [8.794, 5.546, 1.688], [0.354, 3.074, 1.903], [4.13, 9.467, 4.762], [6.66, 1.663, 8.697], [5.432, 8.748, 0.794], [1.475, 6.901, 3.856], [3.645, 4.392, 8.766], [8.601, 0.544, 1.103], [10.289, 8.236, 1.46], [5.958, 3.721, 0.582], [1.698, 10.459, 6.909], [3.432, 2.637, 2.661], [1.568, 3.628, 6.066], [3.165, 5.67, 1.224], [5.897, 4.583, 3.83], [5.248, 6.601, 6.162], [8.446, 4.831, 6.535]], "O": [[7.089, 4.582, 2.141], [5.003, 2.023, 1.365], [7.548, 3.921, 4.921], [5.153, 9.179, 2.867], [5.827, 10.401, 8.238], [8.093, 3.058, 7.961], [5.832, 0.228, 4.805], [3.583, 0.566, 3.321], [10.233, 1.642, 0.617], [1.422, 8.68, 2.684], [4.939, 4.604, 5.555], [4.566, 4.373, 2.232], [10.356, 9.621, 6.832], [2.206, 3.568, 9.986], [0.151, 1.803, 3.539], [6.625, 10.419, 1.051], [3.836, 7.547, 0.878], [10.06, 4.34, 0.408], [9.382, 6.84, 0.006], [7.771, 1.424, 2.824], [1.769, 5.421, 5.252], [0.727, 7.48, 8.567], [2.826, 8.819, 7.922], [7.726, 2.258, 10.449], [6.506, 7.595, 10.231], [2.748, 2.816, 4.587], [9.958, 3.514, 5.961], [10.438, 2.84, 8.9], [4.715, 5.082, 10.437], [3.291, 3.145, 7.141], [0.979, 1.652, 6.433], [6.192, 1.831, 6.749], [8.869, 6.481, 5.444], [8.21, 7.406, 2.474], [0.893, 9.25, 10.53], [2.016, 4.102, 2.123], [0.652, 7.638, 5.666], [6.837, 5.926, 7.392], [5.294, 2.56, 3.869], [1.964, 9.98, 4.918], [9.488, 4.004, 2.921], [7.604, 4.833, 10.253], [5.624, 8.647, 6.145], [8.181, 8.876, 5.207], [8.538, 1.066, 5.653], [3.789, 0.26, 6.424], [2.653, 6.071, 9.605], [5.257, 2.99, 9.23], [0.343, 0.418, 8.649], [3.13, 6.418, 3.024], [6.318, 6.539, 4.349], [8.281, 0.3, 8.141], [8.68, 7.981, 7.866], [1.266, 6.786, 0.701], [1.982, 1.539, 1.54], [4.115, 9.555, 10.069], [9.922, 10.079, 2.367], [8.923, 9.427, 0.057], [10.443, 6.478, 2.736], [2.781, 0.794, 8.693], [1.483, 4.965, 7.727], [3.423, 7.604, 5.394], [3.951, 6.056, 7.543], [9.351, 5.26, 8.397]], "Zr": [[1.336, 0.083, 3.109], [9.66, 1.635, 7.358], [4.528, 2.224, 5.773], [2.059, 6.834, 6.931], [2.489, 8.147, 10.0], [8.846, 2.446, 4.248], [1.413, 1.693, 9.892], [0.576, 5.593, 9.587], [5.778, 0.668, 2.76]]}}, "structure_relaxed_by_dft": {"cubic_cell_side_angstrom": 10.547, "positions_angstrom": {"Al": [[8.867, 3.616, 9.549], [4.084, 10.16, 8.333], [9.515, 8.109, 6.173], [7.832, 7.416, 4.196]], "Hf": [[9.938, 9.198, 8.909], [6.987, 10.225, 6.353], [7.75, 6.601, 9.123], [8.775, 5.538, 1.681], [0.349, 3.075, 1.885], [4.133, 9.453, 4.749], [6.652, 1.656, 8.693], [5.418, 8.733, 0.797], [1.483, 6.901, 3.859], [3.638, 4.388, 8.756], [8.583, 0.542, 1.105], [10.263, 8.217, 1.462], [5.948, 3.717, 0.576], [1.697, 10.424, 6.887], [3.426, 2.635, 2.657], [1.568, 3.619, 6.064], [3.151, 5.657, 1.218], [5.874, 4.58, 3.808], [5.233, 6.587, 6.145], [8.417, 4.814, 6.52]], "O": [[7.08, 4.56, 2.138], [4.997, 2.018, 1.357], [7.524, 3.909, 4.914], [5.159, 9.161, 2.866], [5.82, 10.377, 8.226], [8.076, 3.05, 7.948], [5.815, 0.233, 4.801], [3.581, 0.564, 3.307], [10.21, 1.634, 0.615], [1.42, 8.657, 2.676], [4.93, 4.587, 5.546], [4.556, 4.361, 2.211], [10.316, 9.629, 6.815], [2.199, 3.576, 9.993], [0.161, 1.807, 3.529], [6.611, 10.405, 1.034], [3.828, 7.532, 0.885], [10.029, 4.329, 0.404], [9.369, 6.831, 0.003], [7.768, 1.412, 2.823], [1.755, 5.411, 5.247], [0.719, 7.475, 8.554], [2.817, 8.806, 7.91], [7.716, 2.265, 10.44], [6.501, 7.566, 10.237], [2.751, 2.81, 4.582], [9.939, 3.504, 5.946], [10.425, 2.829, 8.885], [4.705, 5.083, 10.414], [3.294, 3.145, 7.134], [0.991, 1.647, 6.424], [6.19, 1.819, 6.744], [8.843, 6.474, 5.435], [8.193, 7.397, 2.461], [0.886, 9.237, 10.523], [2.008, 4.096, 2.132], [0.645, 7.634, 5.669], [6.817, 5.912, 7.378], [5.289, 2.558, 3.851], [1.969, 9.954, 4.903], [9.468, 3.999, 2.912], [7.588, 4.825, 10.229], [5.617, 8.627, 6.131], [8.169, 8.871, 5.185], [8.517, 1.065, 5.646], [3.789, 0.252, 6.423], [2.654, 6.076, 9.574], [5.247, 2.99, 9.214], [0.36, 0.407, 8.632], [3.136, 6.387, 3.032], [6.302, 6.529, 4.33], [8.271, 0.297, 8.148], [8.665, 7.963, 7.844], [1.266, 6.756, 0.699], [1.979, 1.538, 1.527], [4.11, 9.538, 10.046], [9.906, 10.06, 2.364], [8.899, 9.411, 0.058], [10.427, 6.469, 2.734], [2.789, 0.809, 8.676], [1.482, 4.945, 7.721], [3.406, 7.592, 5.38], [3.939, 6.034, 7.52], [9.328, 5.241, 8.383]], "Zr": [[1.337, 0.082, 3.098], [9.655, 1.619, 7.339], [4.53, 2.233, 5.767], [2.051, 6.819, 6.93], [2.484, 8.138, 9.988], [8.84, 2.448, 4.245], [1.426, 1.681, 9.88], [0.57, 5.582, 9.568], [5.774, 0.671, 2.755]]}}, "run_times": ["melt and quench on the learned potential PET-MAD-S 1.6 (with VASP's single points, to correct its pressure), 6 runs (97 to 99 atoms): 3,687 to 8,192 s each on 4 vCPUs (AMD EPYC, Intel Xeon).", "r²SCAN+rVV10 relaxation in VASP, 6 runs (97 to 99 atoms): 300 to 672 s each on 16 vCPUs (AMD EPYC, Intel Xeon).", "r²SCAN response to a field in VASP, 4 runs (99 atoms): 1,067 to 2,397 s each on 16 vCPUs (AMD EPYC, Intel Xeon).", "r²SCAN+rVV10 force constants in VASP, 4 runs (99 atoms): 505 to 937 s each on 16 vCPUs (AMD EPYC, Intel Xeon).", "r²SCAN+rVV10 elastic constants in VASP, 6 runs (97 to 99 atoms): 1,021 to 1,464 s each on 16 vCPUs (AMD EPYC, Intel Xeon).", "HSE06 levels in VASP, 4 runs (99 atoms): 231 to 300 s each on 16 vCPUs (AMD EPYC).", "r²SCAN optical spectrum in VASP, 4 runs (99 atoms): 561 to 799 s each on 16 vCPUs (AMD EPYC, Intel Xeon)."]}